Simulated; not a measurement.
{"formula": "CaSnP4O12", "space_group": "C2/c", "property": "vacancy", "of": {"defect": "Sn vacancy", "charge": 0}, "method": {"name": "r²SCAN supercell, relaxed in a fixed cell", "program": "dft", "known_error": "In 25 pure metals the vacancy's energy was 0.3 eV from the measured one on average and up to 1.1 eV off, and five vacancies other than O's in compounds with a gap were 0.2 to 1.1 eV too low; no alloy or metallic compound was checked, and of magnetic compounds only two oxides, whose O vacancies were 0.3 and 0.9 eV too high."}, "notes": ["Only the neutral defect was calculated, though in a crystal with a gap a charged one may cost less.", "The values leave out spin–orbit coupling.", "The remaining notes are on the crystal's structure and ground state.", "The gap in r²SCAN is typically 20 to 30% too narrow, by our tests.", "With spin–orbit coupling a gap in r²SCAN is usually too narrow, so it needn't be nearer the real one than the gap without."], "caution": "The crystal's structure or ground state is in some doubt; see the notes after the results.", "structure": {"cell": {"a": 12.969, "b": 8.772, "c": 11.064, "beta": 120.56}, "sites": [["Ca", "4e", 0, 0.5277, 0.25], ["Sn", "4c", 0.25, 0.25, 0], ["P", "8f", 0.005, 0.231, 0.4782], ["P", "8f", 0.184, 0.0057, 0.68], ["O", "8f", 0.0321, 0.2687, 0.9164], ["O", "8f", 0.0429, 0.3561, 0.4205], ["O", "8f", 0.1022, 0.1425, 0.1523], ["O", "8f", 0.1069, 0.1029, 0.5397], ["O", "8f", 0.2065, 0.4554, 0.8232], ["O", "8f", 0.1998, 0.0846, 0.8061]], "relaxed_in": "r²SCAN", "starting_structure": "a calculated one from the Materials Project"}, "values": {"formation_energy_with_its_atom_put_in_its_element_eV": null, "element_as": null, "change_of_net_moment_muB": null}, "ground_state": {"method": "r²SCAN", "program": "dft", "energy_above_hull_meV_per_atom": 56, "magnetic_order": "none"}, "notes_on_the_results": {"notes": ["Its energy isn't settled. Of the 71 atoms over 5.2 Å away, it moves 12 by more than the 0.5 Å that is allowed. The largest such move is O's 0.81 Å, so the supercell may be too small for it, or the crystal unstable. The crystal itself has a lower form, into which the defect lets it relax. With the atom put back, the supercell of 108 atoms relaxes to 6 meV per atom under the crystal, or 0.69 eV in all. There O has moved furthest, by 0.51 Å, and to within 0.1 Å the space group is C2. In a supercell of 108 atoms that repeats every 11.1 Å, the calculation gave 1.40 eV for the vacancy, against grey Sn (space group Fd-3m). The vacancy is set against the supercell relaxed without it, which lies 0.69 eV under the undistorted crystal. A lone vacancy's energy in this crystal may be very different, so nothing here counts as a value. A learned potential (PET-OMat) finds the crystal itself ready to distort, as DFT does, so DFT started from the undistorted crystal. There was no general search for other minima, and one may be lower. Four further starting structures for DFT had a new bond between two of the vacancy's anions. One of those gave the lowest form, though those anions moved apart again. Its lead over the other forms may include the crystal's own gain.", "The remaining notes are on the crystal's structure and ground state.", "The crystal's relaxation moved far from the starting structure."]}, "run_times": {"this_property": ["The learned potential PET-OMat, relaxations of a supercell with a vacancy (107 atoms, 1 defect position): 3.8 min on 16 vCPUs (Intel Xeon).", "r²SCAN relaxation in a fixed cell, 7 runs (4 k-points): from 80 s (107 atoms, 16 steps) to 2.4 min (107 atoms, 19 steps) on 16 vCPUs (AMD EPYC), summing to 13 min.", "r²SCAN single point, 16 runs: from 10 s (36 atoms, 36 k-points) to 66 s (107 atoms, 12 k-points) on 16 vCPUs, summing to 13 min.", "r²SCAN single point (36 atoms, 12 k-points): 19 s on 4 vCPUs (AMD EPYC).", "Together these used 7.9 vCPU-hours.", "Its runs, timed or not, include those on the perfect crystal, but not any shared ones behind its element's energy."]}}